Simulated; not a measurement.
{"formula": "Al2BiP", "space_group": "I-42d", "property": "piezoelectric response", "method": {"name": "r²SCAN+rVV10, from the Berry phases and stresses of strained cells, the Born charges and the vibrations at Γ, at 0 K, with the response to a field in r²SCAN", "program": "dft", "known_error": "In our tests of r²SCAN on three crystals like wurtzite, d₃₃ was 2 to 20% from the measured one, and a soft crystal's coefficients, or those whose electrons' and atoms' parts largely cancel, can be much further off."}, "notes": ["The coefficients are the independent ones of one domain, in Voigt's notation, with x along a and y in the plane of a and b. e is for a held strain, and d for a free crystal. Both change sign in the inverted crystal.", "The values leave out spin–orbit coupling.", "The remaining notes are on the crystal's structure and ground state.", "Without spin–orbit coupling, the gap in r²SCAN+rVV10 of a compound of Pb, Bi or Po can be far wider than the real one, as it is in PbTe and Bi₂Te₃.", "With spin–orbit coupling a gap in r²SCAN+rVV10 is usually too narrow, so it needn't be nearer the real one than the gap without."], "caution": "Some of these results are doubtful; see the notes after them.", "structure": {"cell": {"a": 5.901, "c": 11.65}, "sites": [["Al", "8d", 0.297, 0.25, 0.125], ["Bi", "4a", 0, 0, 0], ["P", "4b", 0, 0, 0.5]], "relaxed_in": "r²SCAN+rVV10", "starting_structure": "a calculated one from the Alexandria database"}, "values": {"largest_longitudinal_e_C_per_m2": 0.13, "largest_longitudinal_d_pC_per_N": 1.4, "largest_shear_d_pC_per_N": 2.7, "size_of_hydrostatic_d_pC_per_N": 0.0, "largest_longitudinal_g_mV_m_per_N": 12.0, "largest_thickness_coupling_k2_percent": 0.1, "largest_shear_thickness_coupling_k2_percent": 0.3, "largest_clamped_film_e31f_C_per_m2": 0.13, "largest_harvesting_figure_GPa": 0.14, "e_C_per_m2": {"e14": 0.11, "e36": 0.13}, "d_pC_per_N": {"d14": 2.2, "d36": 2.7}, "elastic_constants_GPa": {"C11": 100, "C12": 48.1, "C13": 50.6, "C33": 98.2, "C44": 49.1, "C66": 46.9}}, "ground_state": {"method": "r²SCAN+rVV10", "program": "dft", "energy_above_hull_meV_per_atom": 66, "magnetic_order": "none"}, "notes_on_the_results": {"notes": ["The longitudinal e is largest in size along (x, y, z) = (0.58, 0.58, 0.58), at +0.13 C/m². Of that, +0.75 comes from the electrons with the atoms held, and −0.62 from the atoms' shifts.", "A plate's most nearly longitudinal thickness vibration has a coupling k² of up to 0.1%, with the plate's normal along (x, y, z) = (0.58, 0.58, 0.58). Along it, the static permittivity with the cell held is 12.7, and the stiffness against stretching is 131 GPa. A shear thickness vibration's k² is up to 0.3%, with the normal along (x, y, z) = (0.71, 0.00, 0.70). Its motion is along (x, y, z) = (0.00, 1.00, 0.00), with an e of 0.12 C/m² in size and a stiffness at zero field of 48.0 GPa. The static permittivity along that normal is 12.7.", "In a film that its substrate holds in the plane, the transverse coefficient e₃₁,f, which is the charge on its faces for a stretch in the plane, is up to 0.13 C/m² in size, with the film's normal along c. With that normal, e₃₁,f is −0.13 C/m² for a stretch along (x, y, z) = (0.71, −0.71, 0.00), against +0.13 for one across that. Of the −0.13, −0.62 comes from the electrons with the atoms held, and +0.49 from the atoms' shifts, to which the vibration at 420 cm⁻¹ (51% Al and 49% P, by kinetic energy) gives +0.36. The harvesting figure e₃₁,f²/ε is up to 0.14 GPa, with the normal along c, where the film's relative permittivity is 12.7.", "In size, the largest longitudinal d is 1.4 pC/N, along (x, y, z) = (0.58, 0.58, 0.58). The largest voltage coefficient g of a plate with electrodes on its faces, which is d over the free crystal's permittivity, both along its normal, is 12.0 mV m/N, along (x, y, z) = (0.58, 0.58, 0.58). The largest shear coefficient of any cut is 2.7 pC/N in size, with the field along c, and the shear in the plane normal to the field. The crystal isn't polar, so an equal pressure on all sides gives no polarisation.", "The electrons' and the atoms' parts largely cancel, so e and the figures that follow from it are rough."]}, "run_times": {"this_property": ["r²SCAN+rVV10 finite-difference Γ-point phonons with their ground state (8 atoms, 147 k-points): 33 s on 16 vCPUs (Intel Xeon).", "r²SCAN DFPT permittivity and Born charges with their ground state (8 atoms, 147 k-points, 9×9×9 k-mesh for the density and further k-points of its own for the field's response): 3.2 min on 4 vCPUs (Intel Xeon Platinum 8259CL).", "r²SCAN+rVV10 single point with Berry-phase polarisation, 3 runs (8 atoms, 6×6×6 k-mesh): 22 to 48 s each on 4 vCPUs, summing to 95 s.", "r²SCAN+rVV10 single point with Berry-phase polarisation (8 atoms, 6×6×6 k-mesh): 4 s on one H100 GPU.", "r²SCAN+rVV10 single point with Berry-phase polarisation (8 atoms, 6×6×6 k-mesh): 17 s on 16 vCPUs (AMD EPYC).", "Together these used 33 vCPU-minutes and 4 s of an H100."]}}